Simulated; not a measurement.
{"formula": "Fe10O11F9", "space_group": "P1", "property": "electric field gradients and quadrupole couplings", "method": {"name": "r²SCAN+U (U = 2.5 eV on Fe)", "program": "dft", "known_error": "In our tests on 74 crystals, none a known magnet or with a U, 83 quadrupole couplings lay typically 10% from the measured ones, but small ones can be far off, and in four salts with nearly degenerate d orbitals Fe's Mössbauer splittings were mostly 1.6 to 3 times too large."}, "notes": ["The gradients are for atoms at rest. Vzz is the tensor's principal value of largest size. A coupling is the size of eQVzz/h, for the isotope's tabulated quadrupole moment Q (Stone, IAEA, INDC(NDS)-0833, 2021). A site's number counts its element's sites in the structure's order.", "The gradients are those of the magnetic state, whose order, uneven filling of the orbitals or slight distortion can give a site a gradient or an asymmetry that the structure's symmetry forbids. Where it makes a site's atoms differ, the largest is given. An NQR line leaves out the hyperfine field of that order, which would split it.", "The remaining notes are on the crystal's structure and ground state.", "In our tests on oxides, the gap in r²SCAN with a U missed measured ones by 0.5 eV on average, and was about as often too wide as too narrow.", "r²SCAN+U can choose the wrong magnetic order, or give one to a crystal that really has none."], "caution": "Some of these results are doubtful; see the notes after them.", "structure": {"cell": {"a": 4.652, "b": 4.646, "c": 15.119, "alpha": 89.7, "beta": 89.55, "gamma": 88.81}, "sites": [["Fe", "1a", 0, 0, 0], ["Fe", "1a", 0.0035, 0.9932, 0.2014], ["Fe", "1a", 0.0255, 0.9424, 0.4008], ["Fe", "1a", 0.0692, 0.9409, 0.7996], ["Fe", "1a", 0.4846, 0.4292, 0.6973], ["Fe", "1a", 0.4875, 0.4304, 0.8996], ["Fe", "1a", 0.4981, 0.4113, 0.306], ["Fe", "1a", 0.5023, 0.4094, 0.1017], ["Fe", "1a", 0.5667, 0.4777, 0.4938], ["Fe", "1a", 0.9899, 0.9932, 0.6003], ["O", "1a", 0.196, 0.1503, 0.1009], ["O", "1a", 0.1996, 0.1306, 0.3044], ["O", "1a", 0.2081, 0.1449, 0.6978], ["O", "1a", 0.208, 0.1457, 0.8997], ["O", "1a", 0.3156, 0.6507, 0.3983], ["O", "1a", 0.3335, 0.6363, 0.7988], ["O", "1a", 0.6907, 0.2558, 0.2035], ["O", "1a", 0.696, 0.2663, 0.9989], ["O", "1a", 0.7093, 0.2814, 0.5986], ["O", "1a", 0.7263, 0.2449, 0.3991], ["O", "1a", 0.8446, 0.779, 0.4978], ["F", "1a", 0.2276, 0.1686, 0.5014], ["F", "1a", 0.2949, 0.6458, 0.2005], ["F", "1a", 0.2958, 0.6547, 0.0015], ["F", "1a", 0.3163, 0.6702, 0.5978], ["F", "1a", 0.7176, 0.2354, 0.7987], ["F", "1a", 0.7971, 0.7577, 0.1004], ["F", "1a", 0.8064, 0.7446, 0.2972], ["F", "1a", 0.8169, 0.7539, 0.6999], ["F", "1a", 0.8153, 0.7511, 0.8994]], "relaxed_in": "r²SCAN+U (U = 2.5 eV on Fe)", "starting_structure": "a calculated one from the Materials Project"}, "values": {"sites": {"Fe1": {"Vzz_1e21_V_per_m2": 5.48, "asymmetry": 0.37}, "Fe2": {"Vzz_1e21_V_per_m2": 5.72, "asymmetry": 0.12}, "Fe3": {"Vzz_1e21_V_per_m2": 9.21, "asymmetry": 0.41}, "Fe4": {"Vzz_1e21_V_per_m2": 5.88, "asymmetry": 0.32}, "Fe5": {"Vzz_1e21_V_per_m2": 10.2, "asymmetry": 0.66}, "Fe6": {"Vzz_1e21_V_per_m2": 10.6, "asymmetry": 0.7}, "Fe7": {"Vzz_1e21_V_per_m2": -4.87, "asymmetry": 0.68}, "Fe8": {"Vzz_1e21_V_per_m2": 5.83, "asymmetry": 0.37}, "Fe9": {"Vzz_1e21_V_per_m2": -4.65, "asymmetry": 0.77}, "Fe10": {"Vzz_1e21_V_per_m2": 9.07, "asymmetry": 0.24}, "O1": {"Vzz_1e21_V_per_m2": -5.64, "asymmetry": 0.46, "Vzz_axis": "at 89° to its shortest bond (to Fe)", "isotope": "17O", "quadrupole_coupling_size_MHz": 3.49, "highest_NQR_line_MHz": 1.01}, "O2": {"Vzz_1e21_V_per_m2": -8.86, "asymmetry": 0.58, "Vzz_axis": "at 89° to its shortest bond (to Fe)", "isotope": "17O", "quadrupole_coupling_size_MHz": 5.48, "highest_NQR_line_MHz": 1.55}, "O3": {"Vzz_1e21_V_per_m2": -5.97, "asymmetry": 0.36, "Vzz_axis": "at 89° to its shortest bond (to Fe)", "isotope": "17O", "quadrupole_coupling_size_MHz": 3.7, "highest_NQR_line_MHz": 1.08}, "O4": {"Vzz_1e21_V_per_m2": -5.9, "asymmetry": 0.37, "Vzz_axis": "at 90° to its shortest bond (to Fe)", "isotope": "17O", "quadrupole_coupling_size_MHz": 3.65, "highest_NQR_line_MHz": 1.07}, "O5": {"Vzz_1e21_V_per_m2": 10.3, "asymmetry": 0.78, "Vzz_axis": "towards a neighbouring Fe", "isotope": "17O", "quadrupole_coupling_size_MHz": 6.39, "highest_NQR_line_MHz": 1.75}, "O6": {"Vzz_1e21_V_per_m2": -5.49, "asymmetry": 0.37, "Vzz_axis": "at 89° to its shortest bond (to Fe)", "isotope": "17O", "quadrupole_coupling_size_MHz": 3.4, "highest_NQR_line_MHz": 0.994}, "O7": {"Vzz_1e21_V_per_m2": -5.83, "asymmetry": 0.23, "Vzz_axis": "at 89° to its shortest bond (to Fe)", "isotope": "17O", "quadrupole_coupling_size_MHz": 3.61, "highest_NQR_line_MHz": 1.07}, "O8": {"Vzz_1e21_V_per_m2": -5.51, "asymmetry": 0.34, "Vzz_axis": "at 89° to its shortest bond (to Fe)", "isotope": "17O", "quadrupole_coupling_size_MHz": 3.41, "highest_NQR_line_MHz": 1.0}, "O9": {"Vzz_1e21_V_per_m2": -5.35, "asymmetry": 0.31, "Vzz_axis": "at 89° to its shortest bond (to Fe)", "isotope": "17O", "quadrupole_coupling_size_MHz": 3.31, "highest_NQR_line_MHz": 0.974}, "O10": {"Vzz_1e21_V_per_m2": 8.37, "asymmetry": 0.97, "Vzz_axis": "towards a neighbouring Fe", "isotope": "17O", "quadrupole_coupling_size_MHz": 5.18, "highest_NQR_line_MHz": 1.38}, "O11": {"Vzz_1e21_V_per_m2": -8.46, "asymmetry": 0.54, "Vzz_axis": "at 88° to its shortest bond (to Fe)", "isotope": "17O", "quadrupole_coupling_size_MHz": 5.23, "highest_NQR_line_MHz": 1.49}, "F1": {"Vzz_1e21_V_per_m2": -8.4, "asymmetry": 0.42}, "F2": {"Vzz_1e21_V_per_m2": -7.92, "asymmetry": 0.5}, "F3": {"Vzz_1e21_V_per_m2": -8.01, "asymmetry": 0.44}, "F4": {"Vzz_1e21_V_per_m2": -7.71, "asymmetry": 0.38}, "F5": {"Vzz_1e21_V_per_m2": -7.95, "asymmetry": 0.38}, "F6": {"Vzz_1e21_V_per_m2": -8.02, "asymmetry": 0.59}, "F7": {"Vzz_1e21_V_per_m2": -8.68, "asymmetry": 0.42}, "F8": {"Vzz_1e21_V_per_m2": -8.04, "asymmetry": 0.38}, "F9": {"Vzz_1e21_V_per_m2": -8.13, "asymmetry": 0.49}}}, "ground_state": {"method": "r²SCAN+U", "program": "dft", "energy_above_hull_meV_per_atom": 38, "magnetic_order": "antiferromagnetic"}, "notes_on_the_results": {"notes": ["By Löwdin's projections, O11's p orbital along the axis of Vzz holds 1.82 electrons, and the two across it 1.65 each on average; O2's p orbital along the axis of Vzz holds 1.82 electrons, and the two across it 1.64 each on average; O5's p orbital along the axis of Vzz holds 1.53 electrons, and the two across it 1.78 each on average. These counts move charge from anions to cations, so they compare only between sites with like neighbours, and to about 0.03 electron. In our tests such counts followed large changes of a gradient, but not always those of about 10%.", "Where the asymmetry is near 1, Vzz's sign and axis say little.", "The remaining notes are on the crystal's structure and ground state.", "The electrons with a U may settle in several states, and this is the lowest that a search found in this cell."]}, "run_times": {"this_property": ["r²SCAN+U single point with electric field gradients (60 atoms, 56 k-points, spin-polarised): 13 min on 16 vCPUs (Intel Xeon).", "r²SCAN+U single point (60 atoms, 56 k-points, spin-polarised): 13 min on 16 vCPUs (Intel Xeon).", "Together these used 7.0 vCPU-hours."]}}